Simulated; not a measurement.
{"material": "amorphous SiO₂/largely crystalline HfO₂ with an oxide layer of 75% Pb and 25% V", "family": "dipole layers between amorphous silica and largely crystalline hafnia", "design": {"dopant": "Pb", "codopant": "V", "share": 25}, "added_cations_1e14_per_cm2": {"Pb": 5.44, "V": 1.81}, "method": "Learned potentials made this structure. NEP89 quenched the two films, and PET-MAD relaxed them, and then, with every mass set to 25 u, melted the middle of the stack at 5000 K, held it at 3200 K for 4.5 ps, cooled it to 1400 K in 9 ps and then to 100 K, and relaxed it. r²SCAN at 500 eV (PAW, Γ point, dipole correction) then relaxed it for up to 12 steps, towards 0.12 eV/Å. Atoms tagged 0 stayed where the potentials put them, and those tagged 2 moved as one body. The undoped stacks' and crystalline oxides' values were calculated beforehand in the DFT code, with the same PAW files. A threshold shift is the vacuum step of a blank, which is the same stack with a layer of HfO₂, less this stack's.", "check_against_measurements": "This method missed its check: for six elements, differences between mean shifts were 0.32 V off, where 0.25 was allowed and predicting no change gives 0.44. That supports a large change's direction, and not its size. The other quantities are unchecked. No measured shift was compared for Pb. No measured shift was compared for V.", "limits": "There is no silicon channel, gate metal or fixed charge, and the layer was put at the interface by hand. The potentials have no explicit long-range electrostatics. PET-MAD's energies favour large dipoles more than r²SCAN's do, so it probably exaggerates differences between layers. The slab's free faces can set its gap. The melt's height is fixed by an assumed volume for each oxide, which the added thickness mostly repeats.", "note": "This is one small glass. Its step scatters from glass to glass by 0.6 to 1.2 V, depending on the layer, so only the mean of many is a prediction. A state's shares are as the DFT code divides it among the atoms, and another division would give other shares.", "zero_of_the_shifts": "The blank only adds HfO₂ to HfO₂, which should shift nothing, yet its vacuum step lies 0.26 ± 0.05 V from that of the stack with no layer, for an unknown cause. So the zero of these shifts is unsure by about that much, and those from the blank were mostly more negative than the measured ones.", "threshold_shift_of_all_cells_V": {"mean": -0.784, "standard_error": 0.07, "cells": 127, "mean_from_the_stack_with_no_layer": -0.523}, "r2SCAN": {"vacuum_step_hafnia_less_silica_eV": 1.393, "slab_gap_eV": 1.085, "highest_filled_state_shares": {"O": 0.92, "Si": 0.0, "Hf": 0.06, "V": 0.0, "Pb": 0.02}, "lowest_empty_state_shares": {"O": 0.27, "Si": 0.01, "Hf": 0.0, "V": 0.67, "Pb": 0.04}, "threshold_shift_V": -1.847, "largest_force_left_eV_per_angstrom": 0.092, "dopants": {"Pb": {"effective_coordination_number": 3.77, "oxygen_bond_angstrom": 2.378, "share_of_its_oxygens_on_Si": 0.5, "share_of_its_oxygens_on_Hf": 0.45}, "V": {"effective_coordination_number": 3.76, "oxygen_bond_angstrom": 1.714, "share_of_its_oxygens_on_Si": 0.38, "share_of_its_oxygens_on_Hf": 0.38}}, "Si_O_Si_bridges": 42, "oxygens_on_one_Si": 12, "O_O_bonds": 0}, "structure_from_the_learned_potentials": {"cell_angstrom": [10.5, 10.5, 30.0], "elements": "O O Si Si Si O O O Si O O Si O O Si O Si O Si Si O O O O O Si O Si O O O O Si O Si Si O O Si O O O O Si O O O O O O Si O O Si O O O O O O Si O Si O Si Si O O O Si Si O O O O O O O Hf O O Hf O Hf O Hf Hf O Hf O Hf Hf O O Hf O O O Hf O O O O O O Hf O O Hf O O Hf O O Hf O Hf O Hf O Hf Hf Hf O Hf O Hf O O O Hf O O O O O O O O O Hf O O Hf V Pb V O Pb O O O O O O O O Pb O Pb O Pb Pb", "tags": "1110001110011001101110100001111000000010001001111010111100111110101110002211112111212211122112112221222112211121111121111221221112121211221111121111111111111111111", "positions_angstrom": [[4.876, 9.158, 11.0], [9.686, 0.359, 10.909], [0.682, 6.284, 11.024], [5.177, 0.056, 6.941], [10.236, 8.836, 7.327], [8.065, 0.122, 8.64], [3.087, 4.075, 12.361], [1.829, 2.518, 10.496], [6.056, 1.333, 12.401], [1.141, 4.42, 7.721], [4.697, 5.555, 5.76], [1.69, 3.492, 11.82], [9.797, 1.619, 14.645], [2.021, 5.082, 5.356], [1.091, 3.98, 6.154], [5.227, 7.692, 13.165], [4.834, 9.145, 12.655], [6.965, 6.523, 6.904], [9.008, 9.956, 9.786], [4.635, 4.11, 9.33], [1.008, 6.322, 9.418], [5.476, 10.496, 8.504], [7.95, 6.671, 9.29], [4.266, 1.364, 6.542], [8.49, 2.088, 6.911], [3.159, 6.142, 5.886], [2.283, 10.496, 5.57], [5.002, 10.498, 10.046], [1.641, 7.28, 11.799], [3.47, 0.528, 10.233], [7.069, 6.524, 11.715], [9.384, 10.019, 6.531], [2.674, 8.983, 6.084], [4.204, 9.258, 6.662], [2.622, 1.268, 6.554], [8.585, 3.684, 6.568], [8.774, 4.814, 7.748], [2.877, 6.382, 7.474], [2.79, 1.764, 9.428], [6.706, 0.15, 6.335], [2.934, 7.616, 5.202], [1.292, 8.655, 6.916], [1.984, 8.956, 15.921], [8.154, 0.487, 7.062], [1.854, 2.555, 5.976], [8.106, 8.85, 10.653], [3.242, 4.956, 9.542], [5.862, 10.353, 13.122], [5.57, 3.956, 10.603], [9.471, 7.399, 7.134], [4.386, 3.81, 13.295], [7.084, 4.106, 5.977], [9.636, 6.762, 11.272], [9.222, 0.957, 16.085], [6.006, 1.01, 10.798], [7.292, 6.51, 14.376], [10.009, 3.853, 5.721], [5.543, 4.683, 8.124], [3.369, 9.559, 13.288], [0.703, 4.714, 11.462], [8.182, 7.227, 10.772], [5.462, 5.013, 13.128], [0.812, 2.294, 14.592], [2.164, 1.002, 8.114], [6.273, 6.432, 13.195], [2.068, 5.464, 8.537], [5.537, 1.775, 16.698], [3.995, 2.676, 8.887], [4.911, 2.332, 12.863], [8.352, 6.4, 7.766], [6.032, 5.204, 6.65], [10.206, 9.215, 8.908], [9.36, 3.344, 23.153], [1.855, 10.205, 22.534], [7.58, 1.223, 20.928], [3.958, 3.6, 14.834], [9.126, 2.088, 17.25], [10.101, 1.73, 21.066], [3.297, 8.605, 22.983], [9.384, 3.418, 19.333], [7.606, 4.347, 21.218], [0.83, 9.275, 17.767], [9.939, 8.688, 24.798], [5.957, 3.53, 22.119], [1.885, 1.61, 24.459], [3.066, 1.568, 22.796], [6.405, 10.075, 17.028], [5.069, 5.758, 21.875], [5.881, 6.322, 17.436], [4.114, 3.387, 22.949], [8.672, 1.425, 22.948], [0.789, 0.067, 20.847], [0.078, 8.464, 20.496], [6.796, 4.761, 23.694], [5.986, 0.108, 21.864], [5.2, 9.452, 20.304], [9.751, 7.038, 22.912], [7.198, 7.751, 24.724], [5.922, 6.625, 23.772], [4.94, 1.789, 21.226], [9.866, 10.18, 22.658], [1.49, 3.56, 22.66], [1.966, 8.656, 24.613], [6.807, 2.174, 23.184], [4.949, 7.095, 19.113], [0.612, 6.931, 24.373], [1.709, 6.82, 22.674], [2.152, 1.695, 20.987], [8.242, 5.122, 19.451], [2.404, 5.033, 20.926], [1.878, 5.035, 24.682], [3.742, 8.748, 19.102], [7.832, 0.246, 15.682], [6.116, 4.552, 16.22], [8.749, 8.776, 19.55], [2.93, 8.11, 20.988], [8.705, 5.248, 22.914], [1.287, 2.726, 18.763], [0.836, 3.635, 20.587], [0.804, 3.426, 15.717], [1.297, 6.708, 20.454], [3.009, 5.181, 22.974], [0.497, 3.393, 24.354], [9.783, 8.098, 17.898], [8.368, 8.548, 23.319], [9.881, 1.428, 24.641], [6.016, 7.435, 20.855], [10.105, 5.314, 21.091], [4.539, 9.757, 17.568], [7.365, 10.341, 23.317], [10.498, 3.815, 17.583], [9.902, 5.219, 24.694], [10.04, 10.493, 19.139], [5.382, 8.396, 22.536], [7.418, 6.845, 22.315], [2.099, 10.17, 19.17], [3.927, 6.771, 24.034], [4.293, 0.029, 23.221], [6.877, 8.071, 16.881], [6.486, 4.851, 18.754], [8.744, 1.51, 19.406], [7.584, 10.346, 18.567], [7.606, 9.018, 21.184], [0.673, 10.278, 24.247], [4.942, 3.362, 16.351], [3.505, 1.838, 19.038], [2.047, 9.901, 14.522], [10.393, 10.418, 16.427], [7.65, 3.802, 11.081], [2.037, 7.613, 18.496], [7.516, 1.968, 12.62], [1.958, 1.121, 14.883], [7.681, 7.077, 19.502], [3.837, 3.87, 17.522], [9.014, 5.224, 17.403], [0.727, 9.613, 13.559], [0.826, 5.228, 18.923], [8.795, 0.011, 13.048], [4.239, 6.705, 16.53], [2.347, 5.917, 16.84], [0.979, 2.668, 13.024], [1.545, 9.392, 11.264], [8.906, 7.023, 15.898]]}, "structure_after_r2SCAN": {"cell_angstrom": [10.5, 10.5, 30.0], "elements": "O O Si Si Si O O O Si O O Si O O Si O Si O Si Si O O O O O Si O Si O O O O Si O Si Si O O Si O O O O Si O O O O O O Si O O Si O O O O O O Si O Si O Si Si O O O Si Si O O O O O O O Hf O O Hf O Hf O Hf Hf O Hf O Hf Hf O O Hf O O O Hf O O O O O O Hf O O Hf O O Hf O O Hf O Hf O Hf O Hf Hf Hf O Hf O Hf O O O Hf O O O O O O O O O Hf O O Hf V Pb V O Pb O O O O O O O O Pb O Pb O Pb Pb", "tags": "1110001110011001101110100001111000000010001001111010111100111110101110002211112111212211122112112221222112211121111121111221221112121211221111121111111111111111111", "positions_angstrom": [[4.938, 9.121, 10.978], [9.752, 0.417, 10.876], [0.763, 6.334, 11.02], [5.177, 0.056, 6.941], [10.236, 8.836, 7.327], [8.065, 0.122, 8.64], [3.257, 4.188, 12.284], [1.926, 2.578, 10.45], [6.104, 1.277, 12.419], [1.141, 4.42, 7.721], [4.697, 5.555, 5.76], [1.857, 3.57, 11.768], [10.06, 1.667, 14.539], [2.021, 5.082, 5.356], [1.091, 3.98, 6.154], [5.248, 7.641, 13.158], [4.877, 9.098, 12.634], [6.965, 6.523, 6.904], [9.047, 10.006, 9.79], [4.655, 4.09, 9.324], [1.039, 6.352, 9.403], [5.476, 10.496, 8.504], [8.0, 6.695, 9.298], [4.266, 1.364, 6.542], [8.49, 2.088, 6.911], [3.159, 6.142, 5.886], [2.283, 10.496, 5.57], [5.052, 10.48, 10.06], [1.741, 7.323, 11.772], [3.521, 0.526, 10.232], [7.178, 6.631, 11.761], [9.384, 10.019, 6.531], [2.674, 8.983, 6.084], [4.204, 9.258, 6.662], [2.622, 1.268, 6.554], [8.585, 3.684, 6.568], [8.774, 4.814, 7.748], [2.877, 6.382, 7.474], [2.847, 1.756, 9.413], [6.706, 0.15, 6.335], [2.934, 7.616, 5.202], [1.292, 8.655, 6.916], [2.214, 8.943, 15.851], [8.154, 0.487, 7.062], [1.854, 2.555, 5.976], [8.16, 8.896, 10.648], [3.247, 4.924, 9.513], [5.892, 10.302, 13.136], [5.595, 3.941, 10.579], [9.471, 7.399, 7.134], [4.534, 3.833, 13.223], [7.084, 4.106, 5.977], [9.723, 6.82, 11.265], [9.548, 1.012, 16.005], [6.076, 0.964, 10.812], [7.363, 6.578, 14.446], [10.009, 3.853, 5.721], [5.543, 4.683, 8.124], [3.393, 9.53, 13.184], [0.827, 4.768, 11.454], [8.266, 7.284, 10.769], [5.741, 4.948, 13.027], [1.075, 2.334, 14.511], [2.164, 1.002, 8.114], [6.392, 6.474, 13.238], [2.068, 5.464, 8.537], [5.855, 1.814, 16.534], [4.049, 2.652, 8.844], [4.956, 2.32, 12.785], [8.352, 6.4, 7.766], [6.032, 5.204, 6.65], [10.206, 9.215, 8.908], [9.662, 3.507, 22.996], [2.156, 10.367, 22.377], [7.842, 1.397, 20.774], [4.158, 3.701, 14.768], [9.417, 2.174, 17.118], [10.382, 1.903, 20.904], [3.599, 8.768, 22.825], [9.671, 3.577, 19.16], [7.899, 4.514, 21.05], [1.1, 9.342, 17.75], [10.241, 8.851, 24.64], [6.265, 3.68, 21.991], [2.187, 1.772, 24.302], [3.368, 1.731, 22.639], [6.667, 10.202, 16.898], [5.358, 5.924, 21.71], [6.207, 6.43, 17.238], [4.416, 3.549, 22.791], [8.974, 1.588, 22.791], [1.078, 0.24, 20.707], [0.396, 8.617, 20.233], [7.098, 4.924, 23.536], [6.28, 0.242, 21.719], [5.504, 9.599, 20.125], [10.053, 7.201, 22.754], [7.5, 7.914, 24.567], [6.224, 6.788, 23.615], [5.208, 1.929, 21.074], [10.167, 10.342, 22.5], [1.792, 3.723, 22.502], [2.268, 8.819, 24.455], [7.11, 2.337, 23.042], [5.266, 7.227, 18.894], [0.913, 7.094, 24.215], [2.01, 6.983, 22.517], [2.426, 1.86, 20.834], [8.55, 5.285, 19.305], [2.702, 5.179, 20.754], [2.179, 5.198, 24.525], [4.056, 8.876, 18.959], [8.178, 0.273, 15.556], [6.443, 4.557, 16.067], [8.982, 8.936, 19.398], [3.265, 8.226, 20.831], [9.007, 5.411, 22.756], [1.594, 2.887, 18.605], [1.133, 3.787, 20.443], [1.094, 3.497, 15.59], [1.592, 6.84, 20.307], [3.31, 5.344, 22.816], [0.799, 3.556, 24.196], [10.01, 8.214, 17.735], [8.669, 8.71, 23.162], [10.183, 1.591, 24.483], [6.28, 7.545, 20.705], [10.409, 5.468, 20.94], [4.802, 9.823, 17.358], [7.666, 10.504, 23.159], [10.798, 3.959, 17.45], [10.203, 5.382, 24.536], [10.308, 10.644, 19.008], [5.684, 8.559, 22.378], [7.71, 7.012, 22.153], [2.407, 10.288, 19.062], [4.229, 6.934, 23.877], [4.595, 0.192, 23.063], [7.205, 8.203, 16.763], [6.824, 4.982, 18.558], [9.022, 1.672, 19.272], [7.85, 10.5, 18.424], [7.907, 9.194, 21.036], [0.975, 10.441, 24.089], [5.251, 3.419, 16.235], [3.832, 1.948, 18.944], [2.151, 9.92, 14.496], [10.768, 10.518, 16.321], [7.583, 3.946, 11.413], [2.357, 7.715, 18.329], [7.54, 1.923, 12.709], [2.216, 1.15, 14.778], [7.963, 7.218, 19.39], [4.223, 3.967, 17.441], [9.33, 5.399, 17.206], [0.802, 9.613, 13.566], [1.092, 5.387, 18.76], [8.894, 0.037, 13.111], [4.584, 6.725, 16.269], [2.662, 6.038, 16.641], [1.224, 2.687, 12.945], [1.575, 9.448, 11.301], [9.227, 7.197, 15.79]]}, "run_times": ["melt and quench of 2 cells with the learned potential PET-MAD, 64 runs (163 atoms): 3,244 to 5,828 s each on 4 vCPUs (AMD EPYC, Intel Xeon).", "r²SCAN relaxation, 127 runs (163 atoms): 108 to 819 s each on 16 vCPUs (AMD EPYC, Intel Xeon).", "HSE06 single point, 4 runs (163 atoms): 756 to 891 s each on 16 vCPUs (AMD EPYC)."]}